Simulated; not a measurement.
{"formula": "PrSbO4", "space_group": "P2_1/c", "property": "large polarons", "method": {"name": "r²SCAN, by Fröhlich's model and Feynman's solution of it, from the band masses, the Born charges and the vibrations at Γ", "program": "our DFT code", "known_error": "In our tests on six simple semiconductors and halides, the electrons' coupling lay within 20% of the value that follows from measurements in five (listed by Devreese, arXiv:cond-mat/0004497) and was half of it in CuCl (whose measured phonon we took from memory), and holes, edges of d or f bands and compounds of Pb, Bi or Po weren't tested; none of those tests used our PAW files with 4f in the core."}, "notes": ["Spin–orbit coupling is left out. Where an edge is made of the levels of Sb, other than s levels, it can change that carrier's mass severalfold, and the other values change with the mass.", "With 4f held in the core, the band edges are those of the other electrons, and the real crystal may have a 4f level between them.", "Masses are in electron masses, at the polar phonons' energy from each band edge, and α is the Fröhlich coupling. The model leaves out short-range forces, which can trap a carrier whatever its α.", "Here k is in the reciprocal vectors of the cell that is given.", "The remaining notes are on the crystal's structure and ground state.", "Pr is calculated as trivalent, with its 4f electrons held in the core, so their moment and levels are left out. Its PAW file is pslibrary's, regenerated with an added f projector that was set by agreement with VASP.", "Pr's filled 4f level can really lie above the anions' bands, and narrow the gap greatly.", "The gap in r²SCAN is usually too narrow, unless a real 4f level lies inside it.", "The ground state's values with spin–orbit coupling are our DFT code's without it, plus the changes that VASP finds in r²SCAN, since our DFT code can't add it with our PAW files that hold 4f electrons in the core."], "caution": "Some of these results are doubtful; see the notes after them.", "values": {"electron_frohlich_coupling": 2.01, "electron_polaron_binding_meV": 126, "electron_polaron_mass_m_e": 0.85, "hole_frohlich_coupling": 5.73, "hole_polaron_binding_meV": null, "hole_polaron_mass_m_e": null, "mean_longitudinal_polar_phonon_meV": 61}, "structure": {"cell": {"a": 7.696, "b": 5.564, "c": 7.724, "beta": 100.81}, "sites": [["Pr", "4e", 0.1532, 0.2262, 0.4014], ["Sb", "4e", 0.3361, 0.7322, 0.1999], ["O", "4e", 0.1212, 0.5246, 0.1735], ["O", "4e", 0.1721, 0.5052, 0.6321], ["O", "4e", 0.333, 0.6472, 0.9467], ["O", "4e", 0.4412, 0.0872, 0.7936]], "relaxed_in": "r²SCAN", "starting_structure": "a calculated one from the Materials Project"}, "ground_state": {"method": "r²SCAN", "program": "our DFT code", "energy_above_hull_meV_per_atom": 0, "magnetic_order_without_4f_moments": "none"}, "notes_on_the_results": {"notes": ["ε∞ is 4.15 and ε₀ is 15.1, and 1/ε∞ − 1/ε₀, as a mean over directions, is 0.174. The longitudinal polar modes that screen most lie between 22 and 94 meV. One mean stands for them only roughly.", "Electrons, at Γ: the conductivity mass is 0.57, and α uses ⟨√m⟩² = 0.55. Summed over the polar modes, α is 2.01, and with a mean phonon of 61 meV the length √(ħ/2mω) is 10.6 Å. The polaron is bound by 126 meV, and its mass is 0.85.", "Holes, at a point near k = (0.19, 0, −0.28): the conductivity mass is 5.9, and α uses ⟨√m⟩² = 4.6. Summed over the polar modes, α is 5.73, and with a mean phonon of 62 meV the length √(ħ/2mω) is 3.7 Å. The polaron is bound by 392 meV, and its mass is 39. By direction and band, the masses run from about 2.6 to 11 or more, so one mass stands for them only roughly. The polaron's binding and mass count as no value, since so strongly coupled a carrier may well trap itself and hop, which a large polaron's model doesn't describe.", "Each band within 0.12 eV of an edge is calculated out to 0.4 Å⁻¹ from it, and interpolated smoothly between the calculated directions. The conductivity mass is from the carriers' mean squared speed in those bands, by Boltzmann's weights. Their kT is set to two fifths of the phonons' energy, so that a parabolic band's current would be carried at that energy.", "For the coupling and the range of masses, a band is taken as a parabola in each direction, which understates α and the polaron's mass where it flattens further out. Where it doesn't reach the phonons' energy, the parabola is fitted where it comes nearest to that, and is rough. In the coupling, a split-off band counts by its Boltzmann factor at 300 K, or is left out if it's over 0.04 eV away and flat in some direction. A polaron's mass is the conductivity mass times the factor that Feynman's whole solution gives for the ellipsoid that best fits its band.", "The remaining notes are on the crystal's structure and ground state.", "Only estimates put some other structures of this formula higher, so one may still be lower. They rest partly on a stored DFT result in our DFT code's r²SCAN+rVV10, shifted by a fit to the scale of our DFT code's r²SCAN, and partly on a structure that a learned potential relaxed, and DFT didn't."]}, "run_times": {"this_property": ["Our DFT code, r²SCAN DFPT Γ-point phonons, permittivity and Born charges with their ground state (24 atoms, 32 k-points, 256-point k-mesh for the field's response in a reduced basis): 24 min on 16 vCPUs (Intel Xeon).", "Our DFT code, r²SCAN single point with band energies, 2 runs (24 atoms, 32 k-points): 23 s (bands at 105 k-points) and 40 s (bands at 197 k-points) on 16 vCPUs (Intel Xeon).", "Our DFT code, r²SCAN single point with band energies (24 atoms, 32 k-points, bands at 1 k-point): 26 s on 4 vCPUs (Intel Xeon).", "Together these used 6.8 vCPU-hours."]}}